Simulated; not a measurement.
{"material": "amorphous SiO₂/largely crystalline HfO₂ with an oxide layer of 75% W and 25% Na", "family": "dipole layers between amorphous silica and largely crystalline hafnia", "design": {"dopant": "W", "codopant": "Na", "share": 25}, "added_cations_1e14_per_cm2": {"Na": 1.81, "W": 5.44}, "method": "Learned potentials made this structure. NEP89 quenched the two films, and PET-MAD relaxed them, and then, with every mass set to 25 u, melted the middle of the stack at 5000 K, held it at 3200 K for 4.5 ps, cooled it to 1400 K in 9 ps and then to 100 K, and relaxed it. r²SCAN at 500 eV (PAW, Γ point, dipole correction) then relaxed it for up to 12 steps, towards 0.12 eV/Å. Atoms tagged 0 stayed where the potentials put them, and those tagged 2 moved as one body. The undoped stacks' and crystalline oxides' values were calculated beforehand in the DFT code, with the same PAW files. A threshold shift is the vacuum step of a blank, which is the same stack with a layer of HfO₂, less this stack's.", "check_against_measurements": "This method missed its check: for six elements, differences between mean shifts were 0.32 V off, where 0.25 was allowed and predicting no change gives 0.44. That supports a large change's direction, and not its size. The other quantities are unchecked. No measured shift was compared for Na. No measured shift was compared for W.", "limits": "There is no silicon channel, gate metal or fixed charge, and the layer was put at the interface by hand. The potentials have no explicit long-range electrostatics. PET-MAD's energies favour large dipoles more than r²SCAN's do, so it probably exaggerates differences between layers. The slab's free faces can set its gap. The melt's height is fixed by an assumed volume for each oxide, which the added thickness mostly repeats.", "note": "This is one small glass. Its step scatters from glass to glass by 0.6 to 1.2 V, depending on the layer, so only the mean of many is a prediction. A state's shares are as the DFT code divides it among the atoms, and another division would give other shares.", "zero_of_the_shifts": "The blank only adds HfO₂ to HfO₂, which should shift nothing, yet its vacuum step lies 0.26 ± 0.05 V from that of the stack with no layer, for an unknown cause. So the zero of these shifts is unsure by about that much, and those from the blank were mostly more negative than the measured ones.", "threshold_shift_of_all_cells_V": {"mean": -0.614, "standard_error": 0.08, "cells": 126, "mean_from_the_stack_with_no_layer": -0.355}, "r2SCAN": {"vacuum_step_hafnia_less_silica_eV": -1.076, "slab_gap_eV": 2.913, "highest_filled_state_shares": {"O": 0.95, "Si": 0.0, "Hf": 0.04, "W": 0.01, "Na": 0.0}, "lowest_empty_state_shares": {"O": 0.35, "Si": 0.0, "Hf": 0.06, "W": 0.6, "Na": 0.0}, "threshold_shift_V": 0.021, "largest_force_left_eV_per_angstrom": 0.906, "dopants": {"Na": {"effective_coordination_number": 3.38, "oxygen_bond_angstrom": 2.328, "share_of_its_oxygens_on_Si": 0.12, "share_of_its_oxygens_on_Hf": 0.0}, "W": {"effective_coordination_number": 4.17, "oxygen_bond_angstrom": 1.805, "share_of_its_oxygens_on_Si": 0.0, "share_of_its_oxygens_on_Hf": 0.65}}, "Si_O_Si_bridges": 48, "oxygens_on_one_Si": 0, "O_O_bonds": 0}, "structure_from_the_learned_potentials": {"cell_angstrom": [10.5, 10.5, 30.0], "elements": "O Si O O O Si Si Si Si O O Si O O Si O O Si O O O Si O O O O O Si Si Si O O O O O Si O Si O Si O O O Si Si O O O Si Si O O Si O Si O O O O O O Si O O Si O O O O O O Si Hf O O Hf O Hf O Hf O O Hf O Hf O O O O O Hf Hf Hf O O Hf O O O Hf O Hf O Hf O O O O Hf Hf Hf Hf O Hf O O O Hf O O O O O Hf O Hf O O O O Hf O O O O Hf O O O O O Hf O O O W W O O O Na O O O O O O O O W Na O W O O O O O W W O", "tags": "000101101000011110101101111000110100010111000001100111101000011001010111222211211122221111112221221122221111221112222112212122111112211121222211111111111111111111111111111", "positions_angstrom": [[9.705, 2.914, 5.192], [5.353, 4.503, 6.603], [2.316, 9.972, 5.717], [6.117, 3.73, 10.514], [0.91, 6.389, 7.533], [9.211, 6.274, 11.714], [5.248, 10.461, 11.623], [0.956, 6.766, 5.934], [1.618, 7.057, 11.555], [6.154, 0.969, 7.798], [7.594, 1.298, 5.63], [10.492, 2.656, 8.342], [0.578, 3.699, 7.247], [7.644, 8.649, 10.185], [4.916, 2.671, 10.775], [1.535, 7.257, 9.937], [2.195, 10.098, 10.106], [9.18, 1.547, 5.969], [5.274, 10.104, 10.026], [6.654, 5.392, 6.224], [1.066, 3.667, 11.605], [2.274, 9.935, 11.728], [1.204, 1.643, 8.72], [0.653, 9.043, 19.172], [8.118, 7.316, 12.383], [5.584, 1.56, 11.763], [9.079, 4.648, 11.905], [7.882, 5.614, 7.229], [3.874, 9.891, 6.254], [2.011, 6.292, 8.718], [0.171, 6.733, 12.191], [6.415, 6.292, 9.864], [5.508, 2.968, 6.086], [2.611, 5.814, 11.833], [10.183, 0.298, 5.619], [0.75, 9.684, 6.182], [4.953, 0.424, 5.551], [7.742, 7.196, 9.492], [9.308, 1.839, 7.567], [2.396, 4.415, 11.044], [10.148, 0.08, 10.078], [3.642, 3.451, 11.375], [0.666, 5.363, 5.11], [6.073, 1.426, 6.233], [3.725, 6.947, 6.416], [9.153, 5.271, 6.384], [5.13, 4.514, 8.224], [2.226, 4.826, 9.452], [9.988, 3.433, 11.283], [10.303, 4.247, 5.926], [4.221, 5.457, 5.958], [9.881, 3.344, 9.668], [0.987, 0.088, 9.139], [8.905, 9.897, 12.229], [6.315, 4.763, 9.309], [3.804, 10.355, 7.818], [9.556, 1.989, 11.913], [2.442, 7.147, 5.48], [4.506, 8.368, 6.179], [0.769, 9.697, 7.816], [0.193, 8.203, 5.716], [7.749, 8.827, 11.819], [6.312, 9.434, 12.305], [7.91, 7.113, 7.88], [4.909, 0.551, 8.767], [2.136, 8.413, 12.207], [7.689, 4.542, 8.45], [4.385, 1.938, 9.432], [3.37, 6.848, 8.012], [3.74, 10.381, 12.225], [9.071, 6.498, 10.112], [10.0, 0.439, 11.657], [0.932, 6.568, 24.451], [0.924, 2.565, 22.883], [0.932, 5.091, 23.067], [4.43, 1.314, 24.464], [2.684, 8.581, 21.204], [2.72, 4.835, 19.021], [2.682, 5.417, 24.883], [0.865, 7.81, 20.669], [6.243, 3.8, 21.047], [5.657, 4.826, 18.275], [6.18, 3.977, 23.357], [6.182, 0.165, 24.89], [0.929, 1.31, 24.463], [7.928, 10.344, 23.069], [3.8, 5.996, 20.177], [6.245, 8.984, 21.137], [2.53, 1.062, 20.835], [1.164, 6.138, 19.555], [8.029, 7.568, 16.962], [4.453, 7.722, 20.7], [7.931, 6.566, 24.454], [4.427, 7.814, 22.876], [0.93, 10.346, 23.062], [9.529, 10.244, 19.399], [2.679, 2.607, 24.838], [7.926, 2.567, 22.878], [2.861, 3.607, 17.038], [9.961, 4.943, 19.573], [6.183, 7.857, 24.831], [7.93, 1.315, 24.462], [4.431, 10.342, 23.075], [2.68, 3.975, 23.362], [0.831, 10.365, 15.233], [6.631, 0.761, 14.436], [6.506, 10.475, 17.32], [6.111, 7.457, 17.056], [6.18, 9.228, 23.359], [9.679, 9.231, 23.348], [6.12, 10.233, 19.366], [4.195, 2.087, 20.811], [2.158, 0.904, 17.455], [4.431, 6.561, 24.458], [2.674, 7.86, 24.829], [9.673, 2.611, 24.84], [7.926, 7.816, 22.869], [1.048, 2.357, 20.863], [4.99, 4.345, 15.276], [9.681, 5.422, 24.881], [4.43, 5.09, 23.068], [7.84, 3.259, 16.348], [9.681, 7.862, 24.819], [4.132, 7.824, 16.884], [4.427, 2.563, 22.878], [2.679, 9.228, 23.354], [10.0, 8.388, 16.766], [1.002, 3.567, 19.281], [9.706, 3.734, 21.247], [4.711, 9.267, 15.442], [7.924, 2.24, 20.764], [9.682, 0.167, 24.879], [6.181, 5.415, 24.882], [6.324, 6.44, 20.725], [7.822, 0.886, 19.297], [8.006, 7.661, 20.705], [2.676, 0.165, 24.882], [9.82, 1.228, 20.753], [7.93, 5.094, 23.066], [0.933, 7.816, 22.865], [6.177, 2.608, 24.833], [9.678, 3.979, 23.362], [9.629, 6.495, 20.922], [10.042, 3.771, 14.711], [9.585, 9.02, 21.213], [9.105, 4.398, 16.035], [3.441, 5.008, 15.632], [8.091, 3.708, 19.312], [2.357, 8.802, 17.011], [1.01, 0.307, 12.317], [6.359, 2.846, 14.672], [4.591, 1.592, 16.214], [3.225, 6.014, 17.447], [6.065, 1.202, 20.96], [8.094, 6.18, 18.912], [10.181, 0.464, 17.687], [4.723, 8.634, 18.946], [3.93, 3.16, 19.142], [8.35, 6.038, 15.709], [6.699, 4.971, 19.594], [1.18, 2.257, 14.236], [3.72, 6.76, 15.172], [3.58, 1.908, 17.576], [7.678, 8.838, 15.387], [2.696, 3.658, 21.295], [10.084, 4.764, 17.51], [8.0, 8.805, 18.991], [2.326, 4.364, 14.466], [0.775, 9.698, 16.82], [6.329, 10.021, 15.604], [4.517, 0.884, 18.923]]}, "structure_after_r2SCAN": {"cell_angstrom": [10.5, 10.5, 30.0], "elements": "O Si O O O Si Si Si Si O O Si O O Si O O Si O O O Si O O O O O Si Si Si O O O O O Si O Si O Si O O O Si Si O O O Si Si O O Si O Si O O O O O O Si O O Si O O O O O O Si Hf O O Hf O Hf O Hf O O Hf O Hf O O O O O Hf Hf Hf O O Hf O O O Hf O Hf O Hf O O O O Hf Hf Hf Hf O Hf O O O Hf O O O O O Hf O Hf O O O O Hf O O O O Hf O O O O O Hf O O O W W O O O Na O O O O O O O O W Na O W O O O O O W W O", "tags": "000101101000011110101101111000110100010111000001100111101000011001010111222211211122221111112221221122221111221112222112212122111112211121222211111111111111111111111111111", "positions_angstrom": [[9.705, 2.914, 5.192], [5.353, 4.503, 6.603], [2.316, 9.972, 5.717], [6.127, 3.709, 10.507], [0.91, 6.389, 7.533], [9.214, 6.246, 11.712], [5.268, 10.434, 11.603], [0.956, 6.766, 5.934], [1.62, 7.042, 11.552], [6.154, 0.969, 7.798], [7.594, 1.298, 5.63], [10.492, 2.656, 8.342], [0.578, 3.699, 7.247], [7.67, 8.632, 10.18], [4.931, 2.656, 10.794], [1.529, 7.249, 9.937], [2.205, 10.084, 10.098], [9.18, 1.547, 5.969], [5.294, 10.085, 10.006], [6.654, 5.392, 6.224], [1.089, 3.652, 11.584], [2.286, 9.916, 11.719], [1.204, 1.643, 8.72], [1.527, 8.798, 19.044], [8.122, 7.288, 12.373], [5.596, 1.532, 11.766], [9.09, 4.618, 11.923], [7.882, 5.614, 7.229], [3.874, 9.891, 6.254], [2.011, 6.292, 8.718], [0.178, 6.696, 12.181], [6.419, 6.281, 9.868], [5.508, 2.968, 6.086], [2.622, 5.805, 11.822], [10.183, 0.298, 5.619], [0.75, 9.684, 6.182], [4.953, 0.424, 5.551], [7.75, 7.178, 9.493], [9.308, 1.839, 7.567], [2.414, 4.41, 11.027], [10.158, 0.074, 10.07], [3.653, 3.442, 11.382], [0.666, 5.363, 5.11], [6.073, 1.426, 6.233], [3.725, 6.947, 6.416], [9.153, 5.271, 6.384], [5.13, 4.514, 8.224], [2.239, 4.823, 9.44], [10.008, 3.414, 11.285], [10.303, 4.247, 5.926], [4.221, 5.457, 5.958], [9.888, 3.351, 9.667], [0.995, 0.086, 9.139], [8.956, 9.847, 12.207], [6.314, 4.754, 9.31], [3.804, 10.355, 7.818], [9.561, 1.97, 11.891], [2.442, 7.147, 5.48], [4.506, 8.368, 6.179], [0.769, 9.697, 7.816], [0.193, 8.203, 5.716], [7.779, 8.804, 11.811], [6.349, 9.435, 12.292], [7.91, 7.113, 7.88], [4.909, 0.551, 8.767], [2.129, 8.399, 12.211], [7.689, 4.542, 8.45], [4.386, 1.925, 9.452], [3.37, 6.848, 8.012], [3.761, 10.346, 12.206], [9.071, 6.458, 10.11], [10.02, 0.424, 11.652], [1.828, 6.366, 24.326], [1.82, 2.364, 22.758], [1.828, 4.89, 22.942], [5.326, 1.112, 24.339], [3.564, 8.412, 21.086], [3.617, 4.714, 18.875], [3.577, 5.216, 24.758], [1.756, 7.593, 20.537], [7.092, 3.595, 20.941], [6.458, 4.736, 18.204], [7.075, 3.776, 23.232], [7.078, -0.036, 24.765], [1.824, 1.109, 24.338], [8.824, 10.143, 22.944], [4.631, 5.861, 20.081], [7.14, 8.788, 21.015], [3.448, 0.901, 20.671], [2.019, 5.952, 19.37], [8.762, 7.789, 16.767], [5.324, 7.572, 20.584], [8.826, 6.365, 24.329], [5.322, 7.613, 22.751], [1.826, 10.144, 22.937], [10.458, 10.052, 19.316], [3.574, 2.406, 24.713], [8.821, 2.366, 22.753], [3.893, 3.494, 16.848], [10.835, 4.742, 19.432], [7.078, 7.656, 24.706], [8.825, 1.114, 24.337], [5.327, 10.141, 22.95], [3.576, 3.774, 23.237], [1.633, 10.543, 15.153], [7.462, 0.802, 14.258], [7.52, 10.206, 17.218], [6.905, 7.35, 16.868], [7.076, 9.027, 23.234], [10.575, 9.03, 23.223], [7.041, 10.055, 19.268], [5.11, 1.929, 20.689], [3.303, 0.771, 17.152], [5.326, 6.36, 24.334], [3.57, 7.658, 24.704], [10.568, 2.41, 24.715], [8.822, 7.615, 22.744], [1.951, 2.179, 20.716], [5.316, 4.098, 14.559], [10.577, 5.221, 24.756], [5.325, 4.889, 22.943], [8.324, 3.609, 16.278], [10.576, 7.661, 24.694], [4.937, 7.764, 16.745], [5.322, 2.362, 22.753], [3.574, 9.027, 23.229], [10.715, 8.68, 16.67], [1.916, 3.41, 19.134], [10.605, 3.534, 21.105], [5.483, 9.312, 15.357], [8.833, 2.05, 20.646], [10.577, -0.034, 24.754], [7.076, 5.214, 24.757], [7.18, 6.239, 20.663], [8.755, 0.692, 19.186], [8.894, 7.439, 20.591], [3.571, -0.036, 24.757], [10.731, 1.017, 20.683], [8.825, 4.893, 22.941], [1.828, 7.615, 22.74], [7.073, 2.407, 24.708], [10.574, 3.778, 23.238], [10.524, 6.295, 20.796], [10.449, 3.676, 14.55], [10.465, 8.82, 21.084], [9.756, 4.482, 15.924], [4.098, 4.984, 15.45], [8.922, 3.508, 19.202], [3.111, 8.706, 16.779], [1.031, 0.301, 12.306], [7.148, 2.941, 14.453], [5.837, 1.524, 16.185], [4.076, 5.935, 17.306], [6.975, 1.0, 20.847], [8.925, 5.982, 18.855], [11.381, 0.546, 17.847], [5.575, 8.507, 18.832], [4.806, 3.01, 19.018], [9.324, 6.233, 15.663], [7.552, 4.803, 19.496], [1.671, 2.275, 14.172], [4.577, 6.709, 15.041], [4.645, 1.838, 17.423], [8.321, 8.829, 15.08], [3.588, 3.477, 21.171], [10.817, 4.498, 17.372], [8.868, 8.611, 18.888], [2.586, 4.673, 14.652], [1.656, 9.785, 16.707], [7.087, 10.104, 15.458], [5.504, 0.778, 18.773]]}, "run_times": ["melt and quench of 2 cells with the learned potential PET-MAD, 64 runs (171 atoms): 2,325 to 6,696 s each on 4 vCPUs (AMD EPYC, Intel Xeon).", "r²SCAN relaxation, 127 runs (171 atoms): 141 to 1,203 s each on 16 vCPUs (AMD EPYC, Intel Xeon).", "HSE06 single point, 4 runs (171 atoms): 728 to 1,085 s each on 16 vCPUs (AMD EPYC, Intel Xeon)."]}